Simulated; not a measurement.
{"subject": "Diffusion of one Ge adatom on bare θ-TaN(0001), ending in Ta", "series": ["Adatoms on bare θ-TaN(0001), ending in Ta, in which the adatom changes", "Ge adatoms on bare faces of compounds and semiconductors, in which the substrate changes"], "substrate": "The cell has Ta₄₈N₃₆ and one adatom, in 10.15 × 10.15 Å at 120°, and is 24.1 Å high. The slab was cut from the bulk crystal, with 7 atomic layers, and Ta outermost on both sides. The lowest 3 are held at the bulk's places. Its lattice constants are r²SCAN+rVV10's. θ-TaN has the structure of WC, and isn't the usual hexagonal phase, ε. Barrier films are mostly cubic or amorphous. The clean slab was relaxed in each semilocal method, also from one random shake, which found nothing lower by over 0.02 eV.", "method": {"rev-vdW-DF2": "Plane-wave PAW in the DFT code, with a cutoff of 510 eV (the middle of a smooth one), 3 × 3 k-points centred on Γ, Gaussian smearing of 0.15 eV extrapolated to zero, and a dipole correction. Sites and saddles were run without spin, unless a test of each found a lower magnetic state. Each site and saddle is converged to 0.03 eV/Å on DFT's own forces, and each saddle's DFT curvature along its path is negative or nearly zero, unless a doubt says otherwise. Forces had an SCF tolerance of 1e-6 eV an atom, which is looser than the default. Each energy had the default, and the program's search for lower electronic states. In a magnetic slab that search keeps the order of the slab's moments.", "r²SCAN+rVV10": "Converged in the same way in the same cell, with a cutoff of 510 eV. Its points began at rev-vdW-DF2's, and it had no search of its own for other sites or paths.", "RPBE": "Converged in the same way in the same cell, with a cutoff of 510 eV. Its points began at rev-vdW-DF2's, and it had no search of its own for other sites or paths.", "search": "The learned potential PET-MAD-S v1.6.0 and then PET-OMat-S v1.0.0, corrected to this case's 24 rev-vdW-DF2 points, proposed the structures. From 6 unlike places it found 2 sites and traced 2 paths between sites. Exchange with the surface's atoms isn't covered. Every energy here is DFT's, but which sites a saddle joins, and the stability of each point in other directions, rest on that corrected potential.", "left_out": "The energies have no zero-point or thermal part, and no spin–orbit coupling. The cell is neutral, and the surface has no defects but those named."}, "known_errors": ["Against 87 measured barriers on flat faces, mostly of metals, r²SCAN+rVV10's median error is 26% (0.08 eV), more often too high than too low, which misses our mark of 20%. Between cases that share an adatom or a substrate and differ by over 0.1 eV, it has the right order in 169 of 186 pairs, with a mean error of 47% of the mean difference. The measurements have errors too, and those of different laboratories sometimes differ severalfold. Only 9 of them aren't on metals (Ge(001), Si(001), TiO2(110), graphene), and there the median error is 31% (0.09 eV), or 26% in PBEsol.", "Against 26 measured adsorption energies of metal atoms, nearly all on metals, r²SCAN+rVV10's median error is 26% (0.53 eV; always guessing the measured median gives 15%), and it binds too strongly in 21. That misses our mark of 10%.", "A harder search from other starts, begun on another potential, was made for 19 random cases of this sort (4 slower ones, on the less symmetric faces above all, had not ended, and may do worse). It changed 1 of 18 barriers by over 0.03 eV (+0.12 eV), and 3 more had a value in only one of the searches. Rearranged structures are only met by chance, and it met one over 0.1 eV below the usual search's lowest in 4 of those cases. In one its lowest site was 0.1 eV (3%) lower.", "Thicker or wider slabs of this sort weren't tried with an adatom."], "meanings": "An adsorption energy is from the clean slab and the free atom, and is negative where the atom binds. A barrier for hopping is the highest saddle on the lowest route that was found from the adatom's lowest site to a copy of it, less that site's energy. A structure counts as rearranged, and not as a site, if an atom of the slab has left its place, or if the adatom lies over 2 Å below where it would touch the slab from above (by covalent radii).", "doubts": ["Some of these results are doubtful; see the notes after them."], "energies_eV": {"barrier for hopping, in the easiest direction": {"rev-vdW-DF2": 0.349, "r²SCAN+rVV10": 0.296, "RPBE": 0.316}, "adsorption energy": {"rev-vdW-DF2": -4.977, "r²SCAN+rVV10": -5.225, "RPBE": -4.468}}, "agreement_between_methods": ["The barrier for hopping spans 0.053 eV among these 3 methods, or 17% of their mean size.", "The adsorption energy spans 0.757 eV among these 3 methods, or 15% of their mean size.", "They agree on the sign of each energy that more than one of them gives."], "rates_per_second": {"about": "At 25, 100, 250 and 400 °C, for crossing one copy of that saddle from the site that its barrier counts from, by transition-state theory with no tunnelling or recrossing. Every method takes rev-vdW-DF2's prefactors, which treat the adatom alone, on a held slab, as a quantum harmonic oscillator. The prefactors haven't been checked against measurements, and an error of 0.1 eV in a barrier changes a rate 49-fold at 25 °C and 5.6-fold at 400 °C.", "hopping, in the easiest direction": {"prefactor": "3.0e12, 3.0e12, 3.0e12, 3.0e12 (from vibrations of 2.9, 3.0 and 5.2 THz at the site, and 3.1 and 4.8 THz across the saddle)", "rev-vdW-DF2": "3.8e6, 5.8e7, 1.3e9, 7.3e9", "r²SCAN+rVV10": "3.0e7, 3.0e8, 4.2e9, 1.8e10", "RPBE": "1.4e7, 1.6e8, 2.7e9, 1.3e10", "fastest_over_slowest": "7.9, 5.2, 3.2, 2.5"}}, "routes_in_rev-vdW-DF2": {"barrier for hopping, in the easiest direction": "Routes of this height span the whole plane. On the corrected potential one of them has 1 move, of 2.9 Å, and advances by (0.0, -2.9) Å."}, "sites_and_saddles_in_rev-vdW-DF2": {"lowest site": {"nearest_neighbours_A": "2 Ta at 2.66, 1 Ta at 2.67", "height_over_the_clean_slab's_outermost_atom_A": 2.05, "most_displaced_atom_of_the_slab": "Ta, by 0.03 Å", "adatom's_Bader_charge_e": -0.53, "adatom's_Hirshfeld_moment_muB": 0.0, "change_in_the_work_function_eV": 0.06, "atoms_around_the_adatom_A": "Ge 0.00 0.00 0.00; Ta 1.72 0.00 -2.03; Ta -0.86 -1.49 -2.03; Ta -0.86 1.49 -2.03; N 0.00 0.00 -3.49; Ta 1.68 -2.90 -2.04; Ta 1.68 2.91 -2.04; Ta -3.36 0.00 -2.04"}, "saddle of the hop": {"energy_over_the_lowest_site_eV": 0.349, "nearest_neighbours_A": "2 Ta at 2.63, 1 Ta at 3.05", "height_over_the_clean_slab's_outermost_atom_A": 2.12, "most_displaced_atom_of_the_slab": "Ta, by 0.05 Å", "adatom's_Bader_charge_e": -0.43, "adatom's_Hirshfeld_moment_muB": 0.0, "change_in_the_work_function_eV": 0.0, "adatom's_rough_share_of_the_motion_along_the_path": 0.96, "atoms_around_the_adatom_A": "Ge 0.00 0.00 0.00; Ta -1.46 0.49 -2.14; Ta 1.16 -1.02 -2.14; Ta 1.11 1.92 -2.10; Ta -1.41 -2.44 -2.11; N -0.57 -0.99 -3.58; N 1.97 0.48 -3.59; N -0.57 1.95 -3.59"}, "other site 1": {"energy_over_the_lowest_site_eV": 0.286, "nearest_neighbours_A": "3 Ta at 2.72", "height_over_the_clean_slab's_outermost_atom_A": 2.12, "most_displaced_atom_of_the_slab": "Ta, by 0.02 Å", "adatom's_Bader_charge_e": -0.46, "adatom's_Hirshfeld_moment_muB": 0.0, "change_in_the_work_function_eV": -0.02, "atoms_around_the_adatom_A": "Ge 0.00 0.00 0.00; Ta 0.85 1.48 -2.12; Ta 0.85 -1.48 -2.12; Ta -1.71 0.00 -2.12; N 1.69 0.00 -3.59; N -0.85 1.47 -3.59; N -0.85 -1.47 -3.59; Ta 3.38 0.00 -2.13; Ta -1.69 2.93 -2.13; Ta -1.69 -2.93 -2.13"}}, "clean_surface": {"work_function_eV": {"rev-vdW-DF2": 5.22, "r²SCAN+rVV10": 5.22, "RPBE": 4.92}, "top_layer's_d_band_centre_from_the_Fermi_level_eV": {"rev-vdW-DF2": {"Ta": 1.27}}, "largest_Hirshfeld_moment_of_an_atom_muB": {"rev-vdW-DF2": 0.0, "r²SCAN+rVV10": 0.32, "RPBE": 0.0}}, "free_atom": {"moment_muB": {"rev-vdW-DF2": 2.0, "r²SCAN+rVV10": 2.0, "RPBE": 2.0}}, "notes_on_the_results": {"doubts": ["For the clean slab, the program warned in r²SCAN+rVV10 that a lower magnetic order may exist.", "For the saddle of the hop and clean slab, the program warned in r²SCAN+rVV10 that it couldn't confirm the electronic state as the lowest.", "The clean slab is magnetic in r²SCAN+rVV10 (up to 0.32 μB on an atom), but not in rev-vdW-DF2 and RPBE. That magnetism may be an error of the functional, which its values then carry."]}, "run_times": ["r²SCAN+rVV10 relaxation of a clean slab (84 atoms): 3,736 s on 16 vCPUs (AMD EPYC).", "rev-vdW-DF2 relaxation of a clean slab, 2 runs (84 atoms): 76 to 416 s each on 16 vCPUs (AMD EPYC).", "search for sites and paths on the learned potential PET-MAD-S v1.6.0 (85 atoms): 85 s on 8 vCPUs (Intel Xeon).", "rev-vdW-DF2 single points that steer the search in the DFT code, 2 runs (85 atoms): 173 to 386 s each on 16 vCPUs (Intel Xeon).", "search for sites and paths on the learned potential PET-OMat-S v1.0.0, corrected to the DFT points so far, 3 runs (85 atoms): 101 to 196 s each on 8 vCPUs (AMD EPYC, Intel Xeon).", "rev-vdW-DF2 points that settle a minimum, and its search for lower states, in the DFT code, 2 runs (85 atoms): 490 to 1,800 s each on 16 vCPUs (AMD EPYC, Intel Xeon).", "rev-vdW-DF2 points that settle a saddle, and its search for lower states, in the DFT code (85 atoms): 1,615 s on 16 vCPUs (AMD EPYC 9755).", "rev-vdW-DF2 single point of a clean slab, with the search for lower states, in the DFT code (84 atoms): 363 s on 16 vCPUs (AMD EPYC).", "rev-vdW-DF2 states of a free atom in the DFT code (1 atoms): 90 s on 8 vCPUs (AMD EPYC).", "rev-vdW-DF2 single points for the adatom's vibrations in the DFT code, 2 runs (85 atoms): 206 to 614 s each on 16 vCPUs (AMD EPYC, Intel Xeon Platinum 8488C).", "r²SCAN+rVV10 single point of a clean slab, with the search for lower states, in the DFT code (84 atoms): 2,567 s on 16 vCPUs (AMD EPYC).", "r²SCAN+rVV10 states of a free atom in the DFT code (1 atoms): 141 s on 8 vCPUs (AMD EPYC).", "r²SCAN+rVV10 points that settle a minimum, and its search for lower states, in the DFT code, 2 runs (85 atoms): 4,331 to 10,353 s each on 16 vCPUs (AMD EPYC 9755, Intel Xeon 6975P-C).", "r²SCAN+rVV10 points that settle a saddle, and its search for lower states, in the DFT code (85 atoms): 4,246 s on 16 vCPUs (AMD EPYC).", "RPBE relaxation of a clean slab, 2 runs (84 atoms): 134 to 441 s each on 16 vCPUs (AMD EPYC).", "RPBE single point of a clean slab, with the search for lower states, in the DFT code (84 atoms): 514 s on 16 vCPUs (AMD EPYC).", "RPBE states of a free atom in the DFT code (1 atoms): 87 s on 8 vCPUs (AMD EPYC 9755).", "RPBE points that settle a minimum, and its search for lower states, in the DFT code, 2 runs (85 atoms): 769 to 922 s each on 16 vCPUs (AMD EPYC, Intel Xeon 6975P-C).", "RPBE points that settle a saddle, and its search for lower states, in the DFT code (85 atoms): 1,010 s on 16 vCPUs (Intel Xeon)."]}